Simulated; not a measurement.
{"formula": "Ca3IrAg", "space_group": "Fmmm", "property": "relaxed structure and formation energy", "method": {"name": "r²SCAN", "program": "our DFT code", "known_error": "On alloys and other crystals with few anions or none in our tests, it missed measured formation enthalpies by 0.05 eV per atom and volumes by 1.5% on average. Its competing phases and elements may have used any of our builds. Put on one zero, their energies agreed within 0.13 meV per atom in nine of ten, but about one magnetic run in fifty ended in another state."}, "notes": ["A learned potential took the relaxation's first steps, and DFT finished it. No distortion of lower symmetry was looked for, except any that an order of spins or orbitals brings, so the crystal may be unstable against one.", "The values with spin–orbit coupling rest on a further run, with no atom moved. All the others leave it out. In our tests on six compounds, our DFT code and VASP differed by 0.01 eV per atom on average in the coupling's effect on the formation energy.", "The hull is built from a list of measured and predicted phases of these elements, in the same method. Most of those were relaxed by a learned potential and then loosely by DFT, which in a few left the potential's cell as it was.", "In our tests the cohesive energies of 22 transition metals missed by 0.4 eV per atom on average, and a compound carries its elements' errors in proportion.", "The states at the Fermi level are averaged over about 0.1 eV.", "A label such as Ca1 counts that element's sites, in the structure's order.", "The formation energy is relative to fcc Ca, fcc Ir and fcc Ag.", "Our list of phases has no other structure of this formula, so none was compared."], "values": {"formation_energy_eV_per_atom": -0.311, "energy_above_hull_meV_per_atom": 35, "cohesive_energy_eV_per_atom": 3.56, "band_gap_eV": 0.0, "states_at_fermi_level_per_eV_per_atom": 0.43, "unenhanced_sommerfeld_coefficient_mJ_per_K2_per_mol_of_atoms": 1.02, "density_g_per_cm3": 5.47, "volume_Å3_per_atom": 25.51, "magnetic_order": "none", "formation_energy_with_spin_orbit_eV_per_atom": -0.294, "band_gap_with_spin_orbit_eV": 0.0, "states_at_fermi_level_with_spin_orbit_per_eV_per_atom": 0.45, "dimensions_of_bonding": 3, "is_polar": false, "nearest_neighbours_Å": {"Ag–Ag": 2.65, "Ca–Ir": 2.86}, "neighbours": {"Ca1": "4 Ir at 3.06 Å, 6 Ca (2 at 3.40 and 4 at 3.63 Å) and 2 Ag at 3.45 Å", "Ca2": "2 Ir at 2.86 Å (68° apart), 2 Ag at 3.16 Å and 6 Ca at 3.40 to 3.67 Å", "Ir": "8 Ca (4 at 2.86 and 4 at 3.06 Å) and 2 Ir at 3.21 Å", "Ag": "1 Ag at 2.65 Å and 6 Ca (4 at 3.16 and 2 at 3.45 Å)"}, "lowest_mixture_of_other_formulas": [{"formula": "Ca5Ir2", "space_group": "C2/c", "share_of_atoms": 0.525, "formation_energy_eV_per_atom": -0.347, "structure_is_from": "Alexandria"}, {"formula": "CaAg", "space_group": "Pnma", "share_of_atoms": 0.4, "formation_energy_eV_per_atom": -0.308, "structure_is_by_analogy": true}, {"formula": "CaIr2", "space_group": "P6_3/mmc", "share_of_atoms": 0.075, "formation_energy_eV_per_atom": -0.545, "structure_is_by_analogy": true}], "energy_above_that_mixture_meV_per_atom": 35}, "structure": {"cell": {"a": 6.423, "b": 9.848, "c": 16.134}, "sites": [["Ca", "8i", 0, 0, 0.1974], ["Ca", "16m", 0, 0.1865, 0.3914], ["Ir", "8f", 0.25, 0.25, 0.25], ["Ag", "8g", 0.2063, 0, 0]], "relaxed_in": "r²SCAN", "before_relaxation": {"source": "a calculated one from the Alexandria database", "space_group": "Fmmm", "cell": {"a": 6.479, "b": 9.883, "c": 16.273}, "sites": [["Ca", "8i", 0, 0, 0.1979], ["Ca", "16m", 0, 0.1858, 0.3908], ["Ir", "8f", 0.25, 0.25, 0.25], ["Ag", "8g", 0.2087, 0, 0]]}}, "notes_on_the_results": {"notes": ["The CaAg in the mixture lies 2 meV per atom below a measured form, which is in space group Cmcm (COD 1509163).", "No lower state came from starting with parallel spins."]}, "run_times": {"relaxation_and_ground_state": ["The learned potential PET-MAD, first guess at the structure, which DFT may not use (10 atoms): 13 s on 4 vCPUs (AMD EPYC).", "Our DFT code, r²SCAN single point, 5 runs (10 atoms): from 12 s (135 k-points, light settings) to 24 s (351 k-points) on 4 vCPUs (AMD EPYC), summing to 99 s.", "Our DFT code, r²SCAN relaxation, 2 runs (10 atoms, 4 steps): 13 s (189 k-points) and 13 s (351 k-points) on 16 vCPUs (AMD EPYC).", "Our DFT code, r²SCAN single point with band energies (10 atoms, 192 k-points, bands at 152 k-points): 16 s on 16 vCPUs (AMD EPYC).", "Our DFT code, r²SCAN single point with density of states (10 atoms, 75 k-points, 600-point k-mesh for the density of states): 11 s on 16 vCPUs (AMD EPYC).", "Our DFT code, r²SCAN+SOC single point with density of states (10 atoms, 75 k-points, 600-point k-mesh for the density of states): 27 s on 16 vCPUs (AMD EPYC).", "Together these used 29 vCPU-minutes."]}}